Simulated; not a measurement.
{"formula": "V2Ni9Cu", "space_group": "P4/mmm", "property": "magnetic ground state among collinear orders", "method": {"name": "r²SCAN", "program": "dft", "known_error": "On metals of V to Ni other than oxides and halides in our tests, it told rightly whether a magnet has a net moment or is an antiferromagnet in 82 of 96, made strong magnets' net moments 14% too large on average, and gave moments to 13 of 22 that have no magnetic order. Its competing phases and elements may have used any of our builds. Put on one zero, their energies agreed within 0.13 meV per atom in nine of ten, but about one magnetic run in fifty ended in another state."}, "notes": ["The moments are spins alone, and a site's is that within a sphere whose radius is about 0.4 of its atom's shortest bond.", "A label such as Ni1 counts that element's sites, in the structure's order.", "Moments that are too large can reverse the polarisation's sign, as they do in iron.", "In our tests r²SCAN made most magnetic metals' net moments too large, a few by over half. A weak moment can be several times too large, and even a large one may not be real."], "caution": "Some of these results are doubtful; see the notes after them.", "structure": {"cell": {"a": 3.513, "c": 10.486}, "sites": [["V", "2g", 0, 0, 0.326], ["Ni", "1c", 0.5, 0.5, 0], ["Ni", "2e", 0, 0.5, 0.5], ["Ni", "2h", 0.5, 0.5, 0.3355], ["Ni", "4i", 0, 0.5, 0.17], ["Cu", "1a", 0, 0, 0]], "relaxed_in": "r²SCAN", "starting_structure": "a calculated one from the Alexandria database"}, "values": {"magnetic_order": "ferromagnetic", "kind_of_order_is_decided_in_this_method": true, "net_moment_μB_per_formula_unit": 0.47, "magnetisation_T": 0.042, "site_moments_μB": {"V": -0.06, "Ni1": 0.31, "Ni4": 0.07, "Cu": 0.04}, "spin_polarisation_at_fermi_level_percent": -53, "list_of_orders": [{"order": "parallel spins", "energy_meV_per_magnetic_atom": 0}, {"order": "no moments", "energy_meV_per_magnetic_atom": 2.8}, {"order": "spins opposed in none of the Ni1–Ni1 pairs at 3.51 Å and all at 10.49 Å", "energy_meV_per_magnetic_atom": 3.3}, {"order": "spins opposed in all of the Ni1–Ni1 pairs at 3.51 Å and all at 10.49 Å", "energy_meV_per_magnetic_atom": 4.5}]}, "ground_state": {"method": "r²SCAN", "program": "dft", "energy_above_hull_meV_per_atom": 10}, "notes_on_the_results": {"notes": ["By their coarse meshes of k-points, the list's energies can be several meV off.", "The polarisation is averaged over about 0.1 eV, and is negative since it favours the minority spin.", "DFT often gives a metal weak moments that the real one lacks, so this one's may not be real.", "This is the lowest state found from eight collinear starts. The list's distances and energies, per magnetic atom, are from rougher runs with fewer k-points, on the structure relaxed from parallel spins. With the full k-points, and relaxed only where that promised a gain, the best other state lies 5.6 meV per magnetic atom higher. The atoms that count as magnetic here are 1/9 of the Ni."]}}